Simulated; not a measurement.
{"formula": "Mg4AuSn2", "space_group": "Cmmm", "property": "optical response and colour of a metal", "method": {"name": "r²SCAN", "program": "dft", "known_error": "In our tests on 21 metals, its reflectance near 633 nm missed the measured one by 4 percentage points in the median, but by 19 to 28 in copper, TiN and AuAl₂, and in an earlier test by 38 in VN."}, "notes": ["The spectrum is that of independent particles, without local fields or spin–orbit coupling. The free electrons' damping isn't calculated, but taken as 0.1 eV. The transitions between bands are smeared by 0.1 eV, and their lifetimes, which would smooth peaks and dips, are left out.", "A reflectance is a flat surface's at normal incidence, and the colour is that of its mirror reflection in daylight. They and ε are means over polarisations. The film is free-standing and has that mean ε, and the sunlight is AM1.5G. The sphere is far smaller than the wavelength, and a value for a range is a mean over photon energy. The dip is the lowest clear local minimum from 390 to 750 nm, and its place is only rough.", "The lowest plasmon is taken as the first energy at which ε₁ rises through zero with an ε₂ under 2, or under 5 if that zero is sharp. The strongest peak of energy loss can lie far higher. Over 8 eV ε₁ often grazes zero, so the plasmon can be many eV wide, and another zero could have counted. Its energy hasn't been tested against measurement."], "structure": {"cell": {"a": 8.168, "b": 8.445, "c": 4.579}, "sites": [["Mg", "4e", 0.25, 0.25, 0], ["Mg", "4h", 0.1918, 0, 0.5], ["Au", "2a", 0, 0, 0], ["Sn", "4j", 0, 0.3145, 0.5]], "relaxed_in": "r²SCAN", "starting_structure": "a calculated one from the Alexandria database"}, "values": {"unscreened_plasma_energy_of_free_electrons_eV": 5.63, "least_unscreened_plasma_energy_over_polarisations_eV": 4.94, "polarisation_of_plasmon_and_onset": "along b", "lowest_plasmon_eV": 11.76, "interband_onset_eV": null, "reflectance_percent": {"450 nm": 68, "550 nm": 64, "633 nm": 60, "650 nm": 59}, "permittivity_at_633_nm": {"ε1": -4.1, "ε2": 19}, "dip_in_reflectance": {"wavelength_nm": 670, "reflectance_percent": 58}, "interband_ε2": {"0.5 eV": 125, "0.75 eV": 74, "1 eV": 36, "1.25 eV": 21, "1.5 eV": 18, "2 eV": 20, "3 eV": 14, "5 eV": 3.1}, "plasmonic_quality_−ε1/ε2_at_633_nm": 0.22, "colour_CIELAB": {"L*": 84, "a*": -1, "b*": -3, "C*": 4}, "sunlight_absorbed_by_an_opaque_piece_percent": 29, "daylight_through_a_10_nm_film_percent": 21, "width_of_hyperbolic_range_eV": 0.0, "absorption_of_a_small_sphere_in_water_um2_per_um3": {"400 to 700 nm": 11, "700 to 1350 nm": 5.4}, "mean_interband_ε2_from_800_to_2500_nm": 50}, "ground_state": {"method": "r²SCAN", "program": "dft", "energy_above_hull_meV_per_atom": 142, "magnetic_order": "none"}, "notes_on_the_results": {"notes": ["The free electrons' plasma energy is 5.63 eV (5.1 along a, 6.7 along b and 4.9 along c). The plasmon is given for light polarised along b, where the crystal conducts best. With the transitions between bands, the lowest plasmon lies at 11.76 eV, where that polarisation's ε₁ rises through zero and ε₂, with the free electrons' part, is 0.41.", "Up to 8 eV, the mean ε₂ of the transitions between bands has a local peak of 22 at 2.4 eV. For light polarised along b, the ε₂ of the transitions between bands is already over 1 at 0.3 eV, the lowest energy that is looked at, so no onset is given. A clear window, in which it stays under 1 just above the plasmon, is looked for only where the plasmon lies under 5 eV.", "At 633 nm, by axis, ε is 7.8 + 23i along a, −26 + 17i along b and 6.0 + 16i along c. Depending on the polarisation, it reflects 52% along a, 82% along b and 46% along c, a contrast of 36 points.", "Between 0.5 and 5 eV, a small sphere of it in water absorbs with its most prominent peak at 1.58 eV, where its cross-section for each volume is 9.9 μm² per μm³ and ε is −2.3 + 9.8i for the polarisation that absorbs most. By 5 eV that cross-section has risen further, to 145. The sphere's plasmon needs ε₁ near −3.5 and a small ε₂.", "From 1.65 eV to 2.45 eV, ε₁ is negative for one polarisation and positive for another. But to count as hyperbolic it has to be larger in size than ε₂ in both, and no such range is 0.05 eV wide. Within that stretch it comes nearest at 1.92 eV, where ε is 7.7 + 20i along a, −26 + 17i along b and 5.7 + 15i along c."]}, "run_times": {"this_property": ["r²SCAN single point with independent-particle optics (7 atoms, 360 k-points, 180-point k-mesh for the optics, 90 bands, k·p interpolation between the k-points): 62 s on 4 vCPUs (Intel Xeon)."]}}